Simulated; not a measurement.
{"formula": "PbPuBr6", "space_group": "C2/m", "property": "magnetic ordering temperature, exchange couplings and magnons", "method": {"name": "r²SCAN+rVV10 fit to collinear orders' energies, with a classical Monte Carlo", "program": "The DFT code and UppASD 6.0.2", "known_error": "Our tests had too few crystals with such spins to give its error."}, "notes": ["These values belong to the calculated collinear order, which may well not be the real one, and another order would have others.", "The couplings are from the energies of collinear orders, with the relaxed crystal held. 16 runs were made, in cells of up to 32 atoms. The k-meshes have 16 to 40 points.", "The Curie–Weiss temperature is much rougher than an ordering temperature, and can have the wrong sign where couplings compete.", "With the same couplings, quantum spins S would have mean-field and Curie–Weiss temperatures (S + 1)/S times as large as these classical ones.", "The remaining notes are on the crystal's structure and ground state.", "A partly filled 5f shell has several states in r²SCAN, and a calculation can end in one that is up to 0.1 eV per atom above the lowest, with another gap and another ranking of the magnetic orders.", "r²SCAN puts the filled 5f levels of plutonium too high and the empty ones too low, so the real gap may be much wider than r²SCAN's, as it was by 1.5 to 2 eV in our tests of three dioxides.", "r²SCAN+rVV10 can choose the wrong magnetic order, or give one to a crystal that really has none."], "caution": "Some of these results are doubtful; see the notes after them.", "values": {"curie_temperature_K": null}, "structure": {"cell": {"a": 7.166, "b": 11.463, "c": 7.162, "beta": 106.1}, "sites": [["Pb", "2a", 0, 0, 0], ["Pu", "2d", 0, 0.5, 0.5], ["Br", "4i", 0.2391, 0, 0.7167], ["Br", "8j", 0.2157, 0.3329, 0.7464]], "relaxed_in": "r²SCAN+rVV10", "starting_structure": "a calculated one from the Alexandria database"}, "ground_state": {"method": "r²SCAN+rVV10", "program": "dft", "energy_above_hull_meV_per_atom": 33, "magnetic_order": "ferromagnetic", "kind_of_order_is_decided_in_this_method": false}, "notes_on_the_results": {"notes": ["The fit is too poor for any of the figures below to be given as a value. Such a misfit comes from couplings of more than two spins, from orbitals that are filled differently in different orders, or from longer couplings than could be fitted.", "They are fitted to E = −Σ J e·e over pairs of unit vectors, so a positive J favours parallel spins. There are 5 couplings, out to 9.1 Å, which take in those of longer bonds. Of the couplings, 3 are too small to tell from none, and taken as none. The fit misses the energies by 11 meV per spin, where those energies span 72 meV per spin. The spins are Pu 4.0 μB, by the orders' net moments. Spin–orbit coupling is left out, and the functional describes the f moments of Pu badly, so what follows may be far from the truth.", "The chief couplings in meV, each with the first atom's number of such neighbours: Pu–Pu +21.4 (2 at 7.16 Å), −12.9 (2 at 7.16 Å).", "All of one atom's couplings add up to: Pu +16.9 meV.", "Cooled in UppASD, the model ends in a spiral or canted state, 26 meV per spin below this order. That gain is 75.4% of the cooled state's energy. In that state the Pu–Pu pairs at 7.16 Å that are parallel in this order have a mean cosine of 0.00.", "In a classical Monte Carlo (UppASD) the cooled state orders at 110 K, against 265 K in mean field. That state isn't the collinear order that was calculated. In one direction its order has next to no stiffness, since its layers or chains are hardly coupled or since couplings cancel, and a lone layer or chain of such spins never quite orders. So the Monte Carlo's figure is only an estimate: the temperature at which the order spreads across the finite sample that was simulated, or across one of its layers. Whether and where the real crystal orders would depend on its anisotropy and on quantum fluctuations, which are left out. The Curie–Weiss temperature is +65 K for these classical spins.", "The remaining notes are on the crystal's structure and ground state.", "The ground state's moments on plutonium are the spins alone, without the orbital moments that spin–orbit coupling brings. The real moments on plutonium, and their order, may be quite different, or they may vanish.", "The magnetic order is undecided, since the lowest states are too close to rank with confidence."]}, "run_times": {"this_property": ["r²SCAN+rVV10 single point, 16 runs (spin-polarised): from 65 s (16 atoms, 32 k-points) to 6.2 min (32 atoms, 18 k-points) on 16 vCPUs, summing to 39 min.", "UppASD, classical Heisenberg Monte Carlo temperature scan with the model's ground state (1 spin and 2 couplings per cell, supercells of some thousands of spins): 62 s on 16 vCPUs (AMD EPYC).", "Together these used 11 vCPU-hours."]}}